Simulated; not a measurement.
{"formula": "Pb3FeF9·H2O", "space_group": "P-1", "property": "magnetic ordering temperature, exchange couplings and magnons", "method": {"name": "r²SCAN+U (U = 2.5 eV on Fe) fit to collinear orders' energies, with a classical Monte Carlo", "program": "The DFT code and UppASD 6.0.2", "known_error": "On oxides and fluorides with a U it was mostly too low, and came within a quarter of the measured ordering temperature for 7 of 9 in our first test but only 1 of 11 in a second, where it gave 0.1 to 2 times the measured one, and it was far too high for a ferromagnetic iodide."}, "notes": ["The couplings are from the energies of collinear orders, with the relaxed crystal held. 17 runs were made, in cells of up to 64 atoms. The k-meshes have 12 to 24 points.", "The Curie–Weiss temperature is much rougher than an ordering temperature, and can have the wrong sign where couplings compete.", "A coupling's neighbours are the number of such pairs that an atom of its first site has, on average.", "With the same couplings, quantum spins S would have mean-field and Curie–Weiss temperatures (S + 1)/S times as large as these classical ones.", "With a U the couplings and magnons may still be too strong. Classical spins order too low, which can hide that in the temperature.", "The values leave out spin–orbit coupling.", "The remaining notes are on the crystal's structure and ground state.", "In our tests on five chlorides and bromides, the gap in r²SCAN with a U was up to 1.5 eV too narrow. We have tested no fluoride, whose gap may be several eV too narrow.", "r²SCAN+U can choose the wrong magnetic order, or give one to a crystal that really has none."], "caution": "Some of these results are doubtful; see the notes after them.", "values": {"neel_temperature_K": 2.1, "mean_field_temperature_K": 4.7, "curie_weiss_temperature_K": -5.9, "model_keeps_the_order": true, "magnon_bandwidth_meV": 0.52, "mean_spins_with_what_they_induce_μB": {"Fe": 5.0}, "chief_couplings": [{"pair": "Fe–Fe", "distance_Å": 5.54, "neighbours": 1, "spins": "parallel", "J_meV": -0.02}, {"pair": "Fe–Fe", "distance_Å": 5.74, "neighbours": 2, "spins": "parallel", "J_meV": -0.01}, {"pair": "Fe–Fe", "distance_Å": 5.91, "neighbours": 2, "spins": "opposed", "J_meV": -0.06}, {"pair": "Fe–Fe", "distance_Å": 6.4, "neighbours": 1, "spins": "parallel", "J_meV": -0.12}, {"pair": "Fe–Fe", "distance_Å": 6.44, "neighbours": 1, "spins": "opposed", "J_meV": -0.23}, {"pair": "Fe–Fe", "distance_Å": 7.25, "neighbours": 1, "spins": "opposed", "J_meV": -0.47}, {"pair": "Fe–Fe", "distance_Å": 8.18, "neighbours": 2, "spins": "opposed", "J_meV": -0.28}, {"pair": "Fe–Fe", "distance_Å": 8.28, "neighbours": 1, "spins": "parallel", "J_meV": 0.0}]}, "structure": {"cell": {"a": 5.738, "b": 5.906, "c": 12.831, "alpha": 98.15, "beta": 95.46, "gamma": 90.72}, "sites": [["Pb", "2i", 0.1959, 0.3894, 0.1385], ["Pb", "2i", 0.2103, 0.9913, 0.3865], ["Pb", "2i", 0.2984, 0.5488, 0.6166], ["Fe", "2i", 0.2895, 0.1123, 0.8115], ["O", "2i", 0.164, 0.7267, 0.0136], ["H", "2i", 0.1226, 0.8491, 0.0678], ["H", "2i", 0.3256, 0.7588, 1.0017], ["F", "2i", -0.0126, 0.7415, 0.4928], ["F", "2i", 0.0181, 0.0199, 0.1712], ["F", "2i", 0.1046, 0.3741, 0.7746], ["F", "2i", 0.2694, 0.3616, 0.3287], ["F", "2i", 0.2312, 0.9837, 0.6604], ["F", "2i", 0.353, 0.2338, 0.9567], ["F", "2i", 0.4427, 0.7315, 0.2302], ["F", "2i", 0.4378, 0.8292, 0.828], ["F", "2i", 0.4937, 0.7466, 0.491]], "relaxed_in": "r²SCAN+U (U = 2.5 eV on Fe)", "starting_structure": "a measured one from the Crystallography Open Database"}, "ground_state": {"method": "r²SCAN+U", "program": "dft", "energy_above_hull_meV_per_atom": 0, "magnetic_order": "antiferromagnetic"}, "notes_on_the_results": {"notes": ["They are fitted to E = −Σ J e·e over pairs of unit vectors, so a positive J favours parallel spins. There are 8 couplings, out to 8.3 Å, which take in those of longer bonds. The fit has no separate term for one bond within that reach, at 8.29 Å, so its coupling is either missing or taken in by others. The fit misses the energies by 0.00 meV per spin, where those energies span 1.4 meV per spin.", "All of one atom's couplings add up to: Fe +1.21 meV. In such a sum each counts as positive where it favours this order. In the model, parallel spins lie 1.4 meV per spin above this order, with the structure held.", "In the model this order is stable against every small turn, so no spiral, canting or other order lies lower.", "The order's stiffness depends on distant couplings, which stand in for all longer ones, so the Monte Carlo's figure is rough.", "The magnons are from linear spin-wave theory without anisotropy, and long waves travel at 0.43 km/s in the fastest direction and 0.06 in the slowest. But the long waves depend too much on distant couplings for that to be given as a value."]}, "run_times": {"this_property": ["r²SCAN+U single point, 17 runs (spin-polarised): from 14 s (32 atoms, 24 k-points) to 36 s (64 atoms, 12 k-points) on 16 vCPUs (AMD EPYC), summing to 6.5 min.", "UppASD, classical Heisenberg Monte Carlo temperature scan with the model's ground state and spin waves (4 spins and 22 couplings per cell, supercells of some thousands of spins): 29 s on 16 vCPUs (AMD EPYC).", "Together these used 1.9 vCPU-hours."]}}